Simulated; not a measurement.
{"formula": "ZrAs", "space_group": "Fm-3m", "property": "Bader charges", "method": {"name": "r²SCAN, with Bader's analysis of the density", "program": "our DFT code", "known_error": "In our tests on over 100 crystals, our DFT code's and VASP's mean charges of an element differed by 0.01 e in the median, and by about 0.3 e at most, in perchlorates, where our DFT code's match a calculation with all the electrons."}, "notes": ["A Bader charge is not an oxidation state: in a salt it's usually smaller, and in an alloy it also counts how the atoms share the space.", "Our own script averages the atoms' charges, and gives any maximum of the density on a bond between two like atoms of a non-metal or metalloid to those atoms.", "Electrons between the atoms, as in an electride, count as an atom's unless the density has a maximum there.", "The remaining notes are on the crystal's structure and ground state.", "A real form can lie above another if it is made at high pressure or temperature. DFT can also misrank two forms, as r²SCAN puts rutile above anatase, and hcp Co above bcc."], "structure": {"cell": {"a": 5.459}, "sites": [["Zr", "4a", 0, 0, 0], ["As", "4b", 0.5, 0.5, 0.5]], "relaxed_in": "r²SCAN", "starting_structure": "a calculated one from the Materials Project"}, "values": {"mean_charges_e": {"Zr": 1.67, "As": -1.67}, "mean_basin_volumes_Å3": {"Zr": 14.5, "As": 26.2}}, "ground_state": {"method": "r²SCAN", "program": "our DFT code", "energy_above_hull_meV_per_atom": 65, "magnetic_order": "none"}, "notes_on_the_results": {"notes": ["The remaining notes are on the crystal's structure and ground state.", "The crystal lies 65 meV per atom above another structure of this formula, a measured one (COD 9008970) in space group P6_3/mmc."]}, "run_times": {"this_property": ["Our DFT code, r²SCAN single point with Bader charges (2 atoms, 17×17×17 k-mesh): 4 s on 4 vCPUs (AMD EPYC)."]}}